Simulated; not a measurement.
{"formula": "Rb3Np3ZrS8", "space_group": "R-3m", "property": "Mössbauer parameters", "of": {"nucleus": "237Np"}, "method": {"name": "r²SCAN+rVV10", "program": "dft", "known_error": "In our tests its isomer shifts missed 6 measured ones by 6 mm/s on average, of a range of 92."}, "notes": ["The parameters are for atoms at rest. They are calculated with harder PAW data than usual. Velocities are for the γ ray of 59.54 keV. The coupling is eQVzz, for the ground level's tabulated quadrupole moment Q of +3886 mb (Stone, IAEA, INDC(NDS)-0833, 2021).", "The isomer shift is against NpAl₂, from the density at the nucleus by a straight line that is fitted to the measured shifts of 6 sites. So few sites, of which only one is in a metal, make the known error itself unsure. The one of Np(VI) was missed by 16 mm/s when it was left out of the fit. We haven't compared this nucleus's calculated couplings with measured ones.", "Spin–orbit coupling is left out, which can move the gradients at and beside Np. In our tests it moved some heavy elements' by next to nothing, and Bi's in Bi₂Se₃ by over half.", "The gradients are those of the magnetic state, whose order, uneven filling of the orbitals or slight distortion can give a site a gradient or an asymmetry that the structure's symmetry forbids.", "The remaining notes are on the crystal's structure and ground state.", "A partly filled 5f shell has several states in r²SCAN, and a calculation can end in one that is up to 0.1 eV per atom above the lowest, with another gap and another ranking of the magnetic orders.", "The ground state's moments on neptunium are the spins alone, without the orbital moments that spin–orbit coupling brings. The real moments on neptunium, and their order, may be quite different, or they may vanish.", "r²SCAN puts the filled 5f levels of neptunium too high and the empty ones too low, so the real gap may be much wider than r²SCAN's.", "With spin–orbit coupling a gap in r²SCAN+rVV10 is usually too narrow, so it needn't be nearer the real one than the gap without.", "r²SCAN+rVV10 can choose the wrong magnetic order, or give one to a crystal that really has none."], "caution": "The crystal's structure or ground state is in some doubt; see the notes after the results.", "structure": {"cell": {"a": 8.099, "c": 23.141}, "sites": [["Rb", "9d", 0.5, 0, 0.5], ["Np", "9e", 0.5, 0, 0], ["Zr", "3a", 0, 0, 0], ["S", "6c", 0, 0, 0.2678], ["S", "18h", 0.1555, 0.8445, 0.062]], "relaxed_in": "r²SCAN+rVV10", "starting_structure": "a calculated one from the Alexandria database"}, "values": {"sites": {"Np": {"isomer_shift_mm_per_s": 20, "quadrupole_coupling_mm_per_s": null}}}, "ground_state": {"method": "r²SCAN+rVV10", "program": "dft", "energy_above_hull_meV_per_atom": 12, "magnetic_order": "ferromagnetic", "kind_of_order_is_decided_in_this_method": false}, "notes_on_the_results": {"notes": ["At Np the calculation gives a quadrupole coupling eQVzz of +41.02 mm/s, from Vzz = +21.0 at 75° to its shortest bond (to S) and η = 0.00, with Vzz in 10²¹ V/m².", "No quadrupole coupling is given as a value, since the f shell may be partly filled, and this calculation can't be relied on for which of its orbitals are filled.", "No hyperfine field is given, since at Np it usually comes mostly from the 5f electrons' orbital moment, which needs spin–orbit coupling.", "The remaining notes are on the crystal's structure and ground state.", "The magnetic order is undecided, since the lowest states are too close to rank with confidence.", "The gap depends on the order: in r²SCAN+rVV10 and on the same k-points, another state, with opposed spins and no net moment, has a gap that is 0.09 eV wider."]}, "run_times": {"this_property": ["r²SCAN+rVV10 single point with electric field gradients (15 atoms, 100 k-points, spin-polarised, 800 eV cutoff): 33 min on 16 vCPUs (Intel Xeon)."]}}